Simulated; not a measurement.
{"formula": "Sc6AlP2Se3", "space_group": "C2/m", "property": "plasma frequency and Fermi velocity", "method": {"name": "r²SCAN", "program": "The DFT code and BoltzTraP2 26.3.1", "known_error": "In our tests on 28 metals, its plasma frequencies missed the measured ones by 13% in the median and were mostly too high, most of all in the magnets Fe and FeSn, at 1.7 and 2.6 times the measured."}, "notes": ["BoltzTraP2 interpolated the bands from 614 irreducible k-points. The sums over the Fermi surface are at 300 K, without spin–orbit coupling. The plasma frequency is Drude's, unscreened. All electrons are taken to have one mean free path λ, which isn't calculated. Correlations that make electrons heavier are left out."], "structure": {"cell": {"a": 16.896, "b": 3.776, "c": 7.846, "beta": 104.17}, "sites": [["Sc", "4i", 0.1672, 0, 0.0984], ["Sc", "4i", 0.1736, 0, 0.5701], ["Sc", "4i", 0.4959, 0, 0.7436], ["Al", "2a", 0, 0, 0], ["P", "4i", 0.3329, 0, 0.665], ["Se", "2c", 0, 0, 0.5], ["Se", "4i", 0.3329, 0, 0.1697]], "relaxed_in": "r²SCAN", "starting_structure": "a calculated one from the Alexandria database"}, "values": {"plasma_frequency_eV": 2.97, "rms_fermi_velocity_1e5_m_per_s": 4.54, "resistivity_times_mean_free_path_1e-16_ohm_m2": 27.0, "lowest_plasma_frequency_eV": 2.56, "highest_plasma_frequency_eV": 3.19, "resistivity_times_mean_free_path_along_best_axis_1e-16_ohm_m2": 24.4, "resistivity_times_mean_free_path_along_worst_axis_1e-16_ohm_m2": 33.1}, "ground_state": {"method": "r²SCAN", "program": "dft", "energy_above_hull_meV_per_atom": 95, "magnetic_order": "none"}, "notes_on_the_results": {"notes": ["The plasma frequency is 3.19 eV at 17° from [101], 3.11 along b and 2.56 at 24° from [10−1], with a root mean square of 2.97. On their own k-mesh, these sums have 0.33 states per eV and atom at the Fermi level.", "The resistivity times λ is 24.4 × 10⁻¹⁶ Ω m² at 27° from the normal to the ab plane, 25.1 along b and 33.1 at 5° from [10−1], with a harmonic mean of 27.0."]}, "run_times": {"this_property": ["r²SCAN single point with band energies, 5 runs (12 atoms, 192 k-points): from 13 s (bands at 320 k-points) to 24 s (bands at 86 k-points) on 16 vCPUs, summing to 84 s.", "BoltzTraP2, band interpolation and Boltzmann transport, 3 runs (12 atoms, 5 bands): from 3 s (86 irreducible k-points) to 4 s (614 irreducible k-points) on 4 vCPUs (AMD EPYC), summing to 10 s.", "Together these used 23 vCPU-minutes."]}}